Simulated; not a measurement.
{"series": "the step H in the O vacancy → the vacancy + H on a nearby anion, in a cell of charge +1, at the O vacancy of amorphous Al₂O₃ in a stack of amorphous HfO₂ on amorphous Al₂O₃, by its depth at interface 1, amorphous HfO₂ under amorphous Al₂O₃", "what_changes": "its depth, and with it the local bonds and strain, which differ from site to site", "about": "These values are gathered from the members' own records, and the series may have further members that aren't given here. A pair of members is compared in the methods that have both. The methods disagree on it if two put it in opposite orders, each by more than any stated margin, and it's otherwise too close to tell if one is within that margin. Signs are counted likewise. A percentage is null where the mean size is within the margin. Agreement between methods doesn't show that they're right.", "quantities": [{"quantity": "the barrier from the start, in eV", "methods_and_checks": ["Plane-wave PAW DFT, with waves that fade out about a cutoff of 510 eV and end at 561, the one k-point (¼, ¼, ¼) and 0.01 eV of Gaussian smearing. A learned potential proposed each route, and r²SCAN and HSE06 each relaxed its ends and its elastic band, unless a member's note says otherwise. The other hybrids are single points on HSE06's path, and the other functionals on r²SCAN's. Each member has its own lowest route, so the partner atoms can differ, as well as what the series changes. A route has a start and an end. Each is this route's own local minimum, with the reactants or the products side by side, and their lowest form can lie well under it. Against 10 measured activation energies of H₂'s reaction with dangling bonds and of the H's loss, with zero-point terms, HSE06 was 0.35 eV off on average (16% of their size). That missed our marks, but beat predicting no change between like cases. The others' mean misses were: HISS 0.36 eV (17%), r²SCAN 0.39 eV (18%). At the Si and Ge of a channel, its barriers counted from H₂ in the gas were on average 0.33 eV too low (21%), and its energies to free an H atom 0.48 eV too high (18%). Some of the measured barriers count from H₂ dissolved in the oxide, which could move that first error by 0.1 eV (6%) either way. Those are all in Si, SiGe, SiC or SiO₂, and no other material's, passivant's or step's energy was checked."], "members": [{"member": "at a depth of 0.1 Å (O88, which was bonded to two Al and one Hf)", "note": "The two paths differ in whether Hf6–O79 changes, so some of the functionals' spread may come from that.", "HSE06": 2.36, "HISS": 2.57, "r²SCAN": 2.44}, {"member": "at a depth of 0.9 Å (O201, which was bonded to two Al and one Hf)", "note": "In r²SCAN another route's end, with the products placed otherwise, lies 1.03 eV under this one's, so the barrier from there is that much higher.", "HSE06": 3.03, "HISS": 3.35, "r²SCAN": 3.07}, {"member": "at a depth of 1.9 Å (O228, which was bonded to three Al)", "HSE06": 3.33, "HISS": 3.67, "r²SCAN": 3.41}, {"member": "at a depth of 5.0 Å (O63, which was bonded to three Al)", "note": "In r²SCAN the end lies under 0.03 eV below the top, and so is hardly a minimum. In r²SCAN another route's end, with the products placed otherwise, lies 0.61 eV under this one's, so the barrier from there is that much higher.", "HSE06": 2.83, "HISS": 3.13, "r²SCAN": 2.92}], "agreement": {"margin": 0.05, "all methods": {"on_each_member's_sign": {"agree": 4, "disagree": 0}, "on_each_pair's_order": {"agree": 6, "disagree": 0}}, "HISS against HSE06": {"on_each_member's_sign": {"agree": 4, "disagree": 0}, "on_each_pair's_order": {"agree": 6, "disagree": 0}, "mean_difference": 0.292, "mean_absolute_difference_as_percent_of_the_mean_size": 10.1, "mean_absolute_difference_in_changes_between_members_as_percent_of_their_mean_size": 13.2}, "r²SCAN against HSE06": {"on_each_member's_sign": {"agree": 4, "disagree": 0}, "on_each_pair's_order": {"agree": 6, "disagree": 0}, "mean_difference": 0.0725, "mean_absolute_difference_as_percent_of_the_mean_size": 2.5, "mean_absolute_difference_in_changes_between_members_as_percent_of_their_mean_size": 4.8}}}, {"quantity": "the reverse barrier, in eV", "methods_and_checks": ["Plane-wave PAW DFT, with waves that fade out about a cutoff of 510 eV and end at 561, the one k-point (¼, ¼, ¼) and 0.01 eV of Gaussian smearing. A learned potential proposed each route, and r²SCAN and HSE06 each relaxed its ends and its elastic band, unless a member's note says otherwise. The other hybrids are single points on HSE06's path, and the other functionals on r²SCAN's. Each member has its own lowest route, so the partner atoms can differ, as well as what the series changes. A route has a start and an end. Each is this route's own local minimum, with the reactants or the products side by side, and their lowest form can lie well under it. Against 10 measured activation energies of H₂'s reaction with dangling bonds and of the H's loss, with zero-point terms, HSE06 was 0.35 eV off on average (16% of their size). That missed our marks, but beat predicting no change between like cases. The others' mean misses were: HISS 0.36 eV (17%), r²SCAN 0.39 eV (18%). At the Si and Ge of a channel, its barriers counted from H₂ in the gas were on average 0.33 eV too low (21%), and its energies to free an H atom 0.48 eV too high (18%). Some of the measured barriers count from H₂ dissolved in the oxide, which could move that first error by 0.1 eV (6%) either way. Those are all in Si, SiGe, SiC or SiO₂, and no other material's, passivant's or step's energy was checked."], "members": [{"member": "at a depth of 0.1 Å (O88, which was bonded to two Al and one Hf)", "note": "The two paths differ in whether Hf6–O79 changes, so some of the functionals' spread may come from that.", "HSE06": 0.24, "HISS": 0.28, "r²SCAN": 0.19}, {"member": "at a depth of 0.9 Å (O201, which was bonded to two Al and one Hf)", "note": "In r²SCAN another route's end, with the products placed otherwise, lies 1.03 eV under this one's, so the barrier from there is that much higher.", "HSE06": 0.16, "HISS": 0.21, "r²SCAN": 0.06}, {"member": "at a depth of 1.9 Å (O228, which was bonded to three Al)", "HSE06": 1.11, "HISS": 1.19, "r²SCAN": 0.95}, {"member": "at a depth of 5.0 Å (O63, which was bonded to three Al)", "note": "In r²SCAN the end lies under 0.03 eV below the top, and so is hardly a minimum. In r²SCAN another route's end, with the products placed otherwise, lies 0.61 eV under this one's, so the barrier from there is that much higher.", "HSE06": 0.11, "HISS": 0.14, "r²SCAN": 0.04}], "agreement": {"margin": 0.05, "all methods": {"on_each_member's_sign": {"agree": 3, "disagree": 0, "too_close_to_tell": 1}, "on_each_pair's_order": {"agree": 5, "disagree": 0, "too_close_to_tell": 1}}, "HISS against HSE06": {"on_each_member's_sign": {"agree": 4, "disagree": 0}, "on_each_pair's_order": {"agree": 5, "disagree": 0, "too_close_to_tell": 1}, "mean_difference": 0.05, "mean_absolute_difference_as_percent_of_the_mean_size": 12.3, "mean_absolute_difference_in_changes_between_members_as_percent_of_their_mean_size": 5.2}, "r²SCAN against HSE06": {"on_each_member's_sign": {"agree": 3, "disagree": 0, "too_close_to_tell": 1}, "on_each_pair's_order": {"agree": 5, "disagree": 0, "too_close_to_tell": 1}, "mean_difference": -0.095, "mean_absolute_difference_as_percent_of_the_mean_size": 23.5, "mean_absolute_difference_in_changes_between_members_as_percent_of_their_mean_size": 11.7}}}, {"quantity": "the reaction energy, in eV", "methods_and_checks": ["Plane-wave PAW DFT, with waves that fade out about a cutoff of 510 eV and end at 561, the one k-point (¼, ¼, ¼) and 0.01 eV of Gaussian smearing. A learned potential proposed each route, and r²SCAN and HSE06 each relaxed its ends and its elastic band, unless a member's note says otherwise. The other hybrids are single points on HSE06's path, and the other functionals on r²SCAN's. Each member has its own lowest route, so the partner atoms can differ, as well as what the series changes. A route has a start and an end. Each is this route's own local minimum, with the reactants or the products side by side, and their lowest form can lie well under it. Against 10 measured activation energies of H₂'s reaction with dangling bonds and of the H's loss, with zero-point terms, HSE06 was 0.35 eV off on average (16% of their size). That missed our marks, but beat predicting no change between like cases. The others' mean misses were: HISS 0.36 eV (17%), r²SCAN 0.39 eV (18%). At the Si and Ge of a channel, its barriers counted from H₂ in the gas were on average 0.33 eV too low (21%), and its energies to free an H atom 0.48 eV too high (18%). Some of the measured barriers count from H₂ dissolved in the oxide, which could move that first error by 0.1 eV (6%) either way. Those are all in Si, SiGe, SiC or SiO₂, and no other material's, passivant's or step's energy was checked."], "members": [{"member": "at a depth of 0.1 Å (O88, which was bonded to two Al and one Hf)", "note": "The two paths differ in whether Hf6–O79 changes, so some of the functionals' spread may come from that.", "HSE06": 2.12, "HISS": 2.29, "r²SCAN": 2.26}, {"member": "at a depth of 0.9 Å (O201, which was bonded to two Al and one Hf)", "note": "In r²SCAN another route's end, with the products placed otherwise, lies 1.03 eV under this one's, so the barrier from there is that much higher.", "HSE06": 2.88, "HISS": 3.14, "r²SCAN": 3.01}, {"member": "at a depth of 1.9 Å (O228, which was bonded to three Al)", "HSE06": 2.23, "HISS": 2.48, "r²SCAN": 2.46}, {"member": "at a depth of 5.0 Å (O63, which was bonded to three Al)", "note": "In r²SCAN the end lies under 0.03 eV below the top, and so is hardly a minimum. In r²SCAN another route's end, with the products placed otherwise, lies 0.61 eV under this one's, so the barrier from there is that much higher.", "HSE06": 2.72, "HISS": 2.99, "r²SCAN": 2.88}], "agreement": {"margin": 0.05, "all methods": {"on_each_member's_sign": {"agree": 4, "disagree": 0}, "on_each_pair's_order": {"agree": 6, "disagree": 0}}, "HISS against HSE06": {"on_each_member's_sign": {"agree": 4, "disagree": 0}, "on_each_pair's_order": {"agree": 6, "disagree": 0}, "mean_difference": 0.238, "mean_absolute_difference_as_percent_of_the_mean_size": 9.5, "mean_absolute_difference_in_changes_between_members_as_percent_of_their_mean_size": 11.2}, "r²SCAN against HSE06": {"on_each_member's_sign": {"agree": 4, "disagree": 0}, "on_each_pair's_order": {"agree": 6, "disagree": 0}, "mean_difference": 0.165, "mean_absolute_difference_as_percent_of_the_mean_size": 6.6, "mean_absolute_difference_in_changes_between_members_as_percent_of_their_mean_size": 11.6}}}]}